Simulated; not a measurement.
{"formula": "LaCeGe4", "space_group": "I-4m2", "property": "plasma frequency and Fermi velocity", "method": {"name": "r²SCAN", "program": "The DFT code and BoltzTraP2 26.3.1", "known_error": "In our tests on 28 metals, its plasma frequencies missed the measured ones by 13% in the median and were mostly too high, most of all in the magnets Fe and FeSn, at 1.7 and 2.6 times the measured."}, "notes": ["BoltzTraP2 interpolated the bands from 808 irreducible k-points. The sums over the Fermi surface are at 300 K, without spin–orbit coupling. The plasma frequency is Drude's, unscreened. All electrons are taken to have one mean free path λ, which isn't calculated. Correlations that make electrons heavier are left out.", "These are the figures of the magnetic order that is given, and can change much with that order.", "Where Ce's 4f states lie at the Fermi level, their correlation can make the real velocity and plasma frequency far lower.", "The remaining notes are on the crystal's structure and ground state.", "r²SCAN leaves the 4f electron of trivalent Ce at the Fermi level, which can make an insulator a metal. A partly filled 4f shell has several states in r²SCAN, and a calculation can end in one that is up to 0.1 eV per atom above the lowest.", "r²SCAN can give a metal moments that are too large, or that the real one lacks, and can choose the wrong order."], "caution": "The crystal's structure or ground state is in some doubt; see the notes after the results.", "values": {"plasma_frequency_eV": 3.73, "rms_fermi_velocity_1e5_m_per_s": 5.44, "resistivity_times_mean_free_path_1e-16_ohm_m2": 20.3, "lowest_plasma_frequency_eV": 3.35, "highest_plasma_frequency_eV": 4.39, "resistivity_times_mean_free_path_along_best_axis_1e-16_ohm_m2": 16.2, "resistivity_times_mean_free_path_along_worst_axis_1e-16_ohm_m2": 23.2}, "structure": {"cell": {"a": 4.268, "c": 15.581}, "sites": [["La", "2a", 0, 0, 0], ["Ce", "2c", 0, 0.5, 0.25], ["Ge", "4e", 0, 0, 0.4165], ["Ge", "4f", 0, 0.5, 0.6696]], "relaxed_in": "r²SCAN", "starting_structure": "a calculated one from the Open Quantum Materials Database"}, "ground_state": {"method": "r²SCAN", "program": "dft", "energy_above_hull_meV_per_atom": 26, "magnetic_order": "antiferromagnetic", "kind_of_order_is_decided_in_this_method": false}, "notes_on_the_results": {"notes": ["The plasma frequency is 3.35 eV in the ab plane and 4.39 along c, with a root mean square of 3.73. On their own k-mesh, these sums have 0.43 states per eV and atom at the Fermi level.", "The resistivity times λ is 23.2 × 10⁻¹⁶ Ω m² in the ab plane and 16.2 along c, with a harmonic mean of 20.3.", "The remaining notes are on the crystal's structure and ground state.", "The magnetic order is undecided, since the lowest states are too close to rank with confidence."]}, "run_times": {"this_property": ["r²SCAN single point with band energies, 7 runs (12 atoms, 320 k-points, spin-polarised): from 2.7 min (bands at 320 k-points) to 11 min (bands at 808 k-points) on 16 vCPUs, summing to 41 min.", "BoltzTraP2, band interpolation and Boltzmann transport, 4 runs (12 atoms, 18 bands): from 5 s (60 irreducible k-points) to 11 s (808 irreducible k-points) on 4 vCPUs (AMD EPYC), summing to 29 s.", "Together these used 11 vCPU-hours."]}}